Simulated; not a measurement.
{"formula": "InAlSe2", "space_group": "Cm", "property": "relaxed structure and formation energy", "method": {"name": "r²SCAN+rVV10", "program": "dft"}, "notes": ["A learned potential took the relaxation's first steps, and DFT finished it. No distortion of lower symmetry was looked for, except any that an order of spins or orbitals brings, so the crystal may be unstable against one.", "The hull is built from a list of measured and predicted phases of these elements, in the same method. Most of those were relaxed by a learned potential and then loosely by DFT, which in a few left the potential's cell as it was.", "A label such as Al1 counts that element's sites, in the structure's order.", "The formation energy is relative to fcc In, fcc Al and trigonal Se."], "caution": "Some of these results are doubtful; see the notes after them.", "values": {"formation_energy_eV_per_atom": -0.769, "energy_above_hull_meV_per_atom": 66, "cohesive_energy_eV_per_atom": 3.72, "band_gap_eV": 0.87, "gap_is_direct": false, "least_direct_gap_eV": 1.04, "density_g_per_cm3": 4.7, "volume_Å3_per_atom": 26.5, "magnetic_order": "none", "dimensions_of_bonding": 3, "is_polar": true, "nearest_neighbours_Å": {"Al–Se": 2.36, "In–Se": 3.01}, "neighbours": {"In": "4 Se at 3.01 to 3.41 Å and 2 In at 3.37 Å [InSe₄, all to one side, with angles of 71 to 158°; 2 more Se at 3.65 to 3.66 Å]", "Al1": "4 Se (1 at 2.36, 2 at 2.41 and 1 at 2.43 Å) [AlSe₄ tetrahedron, angles 99 to 122°]", "Al2": "4 Se (1 at 2.36, 2 at 2.40 and 1 at 2.43 Å) [AlSe₄ tetrahedron, angles 99 to 121°]", "Se1": "2 Al at 2.36 and 2.43 Å (116° apart) and 2 In at 3.09 Å", "Se2": "2 Al at 2.36 and 2.43 Å (116° apart) and 2 In at 3.01 Å", "Se3": "2 Al at 2.40 and 2.41 Å (76° apart) and 2 In at 3.10 and 3.41 Å"}, "shortest_distances_of_other_pairs_Å": {"Al–Al": 2.98}, "lowest_mixture_of_other_formulas": [{"formula": "Al2Se3", "space_group": "Pnma", "share_of_atoms": 0.625, "formation_energy_eV_per_atom": -0.996, "structure_is_by_analogy": true}, {"formula": "InSe", "space_group": "R3m", "share_of_atoms": 0.25, "formation_energy_eV_per_atom": -0.654, "structure_is_from": "the Materials Project"}, {"formula": "In", "share_of_atoms": 0.125}], "energy_above_that_mixture_meV_per_atom": 17}, "structure": {"cell": {"a": 6.315, "b": 12.103, "c": 6.376, "beta": 119.56}, "sites": [["In", "4b", 0, 0.2017, 0], ["Al", "2a", 0.3236, 0, 0.5811], ["Al", "2a", 0.5917, 0, 0.3065], ["Se", "2a", 0.2392, 0, 0.9035], ["Se", "2a", 0.9202, 0, 0.2284], ["Se", "4b", 0.0322, 0.3489, 0.5166]], "relaxed_in": "r²SCAN+rVV10", "before_relaxation": {"source": "a calculated one from the Alexandria database", "space_group": "Cm", "cell": {"a": 6.404, "b": 12.717, "c": 6.432, "beta": 119.22}, "sites": [["In", "4b", 0, 0.1951, 0], ["Al", "2a", 0.3084, 0, 0.5711], ["Al", "2a", 0.5775, 0, 0.3001], ["Se", "2a", 0.2299, 0, 0.8985], ["Se", "2a", 0.9066, 0, 0.2231], ["Se", "4b", 0.0144, 0.3543, 0.5063]]}}, "notes_on_the_results": {"notes": ["Through its 4 Se, In shares edges with 1 In and 2 Al, and corners with 2 In (In–Se–In 158°) and 4 Al. Through its 4 Se, each Al shares edges with 2 In and 1 Al, and corners with 4 In and 2 Al (Al–Se–Al 116°).", "The crystal lies 66 meV per atom above another structure of this formula, one from OQMD in space group I4/mcm. That structure has a formation energy of −0.835 eV per atom and 25.1 Å³ per atom, and is listed with 8 atoms in its primitive cell. On its own mesh of k-points, that structure's gap is zero in r²SCAN+rVV10.", "The Al₂Se₃ in the mixture lies 5 meV per atom below a measured form, which is in space group Cc (COD 2310488).", "No moments survive from a start with parallel spins.", "The band gap is indirect, from the zone-boundary point k = (0, 0, 0.5) to the zone-boundary point k = (0, 1, 0.5). The least direct gap lies at the zone-boundary point k = (0, 1, 0.5). Here k is in the reciprocal axes of the conventional cell.", "At its size, the gap in r²SCAN+rVV10 is typically 20 to 40% too narrow, by our tests, and can be under half the real one."], "on_the_method": {"known_error": "On compounds with a large volume per atom in our tests, it missed measured formation enthalpies by 0.06 eV per atom and volumes by 1.7% on average. Its competing phases and elements may have used any of our builds. Put on one zero, their energies agreed within 0.13 meV per atom in nine of ten, but about one magnetic run in fifty ended in another state."}}, "run_times": {"relaxation_and_ground_state": ["The learned potential PET-MAD, first guess at the structure, which DFT may not use (8 atoms): 11 s on 4 vCPUs (AMD EPYC).", "r²SCAN+rVV10 single point (8 atoms, 48 k-points, spin-polarised): 18 s on 4 vCPUs (AMD EPYC).", "r²SCAN+rVV10 relaxation, 2 runs (8 atoms): 15 s (192 k-points, 5 steps) and 17 s (90 k-points, 7 steps) on 16 vCPUs (AMD EPYC).", "r²SCAN+rVV10 single point with band energies, 2 runs (8 atoms, 5×5×5 k-mesh): 10 s (bands at 55 k-points) and 11 s (bands at 226 k-points) on 16 vCPUs (AMD EPYC).", "r²SCAN+rVV10 single point with band energies (8 atoms, 5×5×5 k-mesh, bands at 17 k-points): 17 s on 4 vCPUs (AMD EPYC).", "Together these used 17 vCPU-minutes."]}}